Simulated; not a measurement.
{"formula": "PbTe0.257Se0.743", "space_group": "Fm-3m", "property": "random alloy", "of": {"alloy": "PbTe1-xSex", "x": 0.743}, "method": {"name": "r²SCAN+rVV10 on a special quasirandom cell of 70 atoms, at 0 K and without the entropy of mixing; the gap is HSE06's without spin–orbit coupling, self-consistent on one k-point, plus what a dense mesh adds in the end members, and with degenerate band edges averaged", "program": "The DFT code, and icet 4.0 for the arrangement", "known_error": "In our tests on 56 compounds of Tl, Pb or Bi, HSE06 without spin–orbit coupling missed the measured gap by 0.5 eV on average, and was usually too wide; in 15 alloys, mostly of tetrahedral semiconductors, its bowing was 0.2 eV off on average."}, "notes": ["The distances are means over each shared site's 6 nearest atoms.", "The formation energy is relative to fcc Pb, trigonal Se and trigonal Te.", "Our list of phases has no other structure of this formula, so none was compared."], "values": {"band_gap_eV": 0.8, "band_gap_with_spin_orbit_eV": null, "gap_type": "direct", "valence_top_at": "L", "conduction_bottom_at": "L", "bowing_at_this_x_eV": 0.15, "end_members_gaps_in_this_structure_eV": {"PbTe": 1.15, "PbSe": 0.72}, "mixing_energy_meV_per_atom": 12.1, "interaction_parameter_eV_per_shared_site": 0.126, "formation_energy_eV_per_atom": -0.611, "density_g_per_cm3": 8.19, "volume_Å3_per_atom": 30.27, "volume_above_vegards_law_percent": 0.1, "mean_nearest_neighbour_distances_Å": {"Pb–Te": 3.2, "Pb–Se": 3.09}}, "structure": {"cell": {"a": 6.233}, "sites": [["Pb", "4a", 0, 0, 0], [{"Te": 0.257, "Se": 0.743}, "4b", 0.5, 0.5, 0.5]], "relaxed_in": "r²SCAN+rVV10", "starting_structure": "one between the relaxed PbTe and PbSe, both begun in the structure of PbTe, which is a measured one from the Crystallography Open Database"}, "ground_state": {"method": "r²SCAN+rVV10", "program": "dft", "energy_above_hull_meV_per_atom": 12}, "notes_on_the_results": {"notes": ["The gap with spin–orbit coupling has no value, since the coupling may have inverted r²SCAN+rVV10's bands, whose gap is 0.65 eV without it. Taken as it stands, the coupling's change of −0.59 eV would give 0.21 eV.", "The structure is the supercell's average, in PbTe's symmetry, and the atoms lie up to 0.20 Å from its sites. A learned potential took the relaxation's first steps, and DFT finished it."]}, "run_times": {"this_property": ["r²SCAN+rVV10 single point, 7 runs (2 atoms): from 2 s (9×9×9 k-mesh) to 8 s (8×8×8 k-mesh) on 4 vCPUs, summing to 35 s.", "r²SCAN+rVV10 relaxation, 2 runs (2 atoms): 10 s (5×5×5 k-mesh, 5 steps) and 12 s (7×7×7 k-mesh, 4 steps) on 4 vCPUs (Intel Xeon).", "r²SCAN+rVV10 relaxation (70 atoms, 2×2×2 k-mesh, 6 steps): 15 min on 16 vCPUs (AMD EPYC).", "r²SCAN+rVV10 single point with band energies, 6 runs (2 atoms): from 2 s (5×5×5 k-mesh, bands at 47 k-points) to 8 s (5×5×5 k-mesh, bands at 13 k-points) on 4 vCPUs, summing to 23 s.", "r²SCAN+rVV10 single point with band energies (70 atoms, 1 k-point, bands at 4 k-points): 2.1 min on 16 vCPUs (AMD EPYC).", "r²SCAN+rVV10+SOC single point with band energies, 4 runs (2 atoms): from 11 s (35 k-points, bands at 2 k-points) to 38 s (5×5×5 k-mesh, with a search for the band edges) on 4 vCPUs (Intel Xeon), summing to 76 s.", "r²SCAN+rVV10+SOC single point with band energies (70 atoms, 1 k-point, bands at 1 k-point): 36 min on 16 vCPUs (AMD EPYC).", "The learned potential PET-MAD, first guess at the structure, which DFT may not use (2 atoms): 8 s on 4 vCPUs (Intel Xeon).", "The learned potential PET-MAD, relaxations of the shaken end members, with the choice of their supercell (70 atoms): 19 s on 4 vCPUs (Intel Xeon).", "HSE06 single point with band energies, 4 runs (2 atoms, bands at 2 k-points): from 6 s (6×6×6 k-mesh) to 11 s (35 k-points) on 16 vCPUs (AMD EPYC), summing to 35 s.", "icet and the learned potential PET-MAD, search for a special quasirandom structure, and its relaxation to start DFT from (70 atoms): 24 s on 4 vCPUs (Intel Xeon).", "HSE06 single point with unfolded bands (70 atoms, 1 k-point, bands at 1 k-point): 11 min on 32 vCPUs (AMD EPYC).", "Together these used 20 vCPU-hours.", "Of these, the runs added for a random alloy's supercell used 20 vCPU-hours.", "Its runs, timed or not, include those on its pure end members."]}}